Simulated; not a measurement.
{"formula": "Ti6CuSn2", "space_group": "P-62m", "property": "relaxed structure and formation energy", "method": {"name": "r²SCAN", "program": "dft", "known_error": "On alloys and other crystals with few anions or none in our tests, it missed measured formation enthalpies by 0.05 eV per atom and volumes by 1.5% on average. Its competing phases and elements may have used any of our builds. Put on one zero, their energies agreed within 0.13 meV per atom in nine of ten, but about one magnetic run in fifty ended in another state."}, "notes": ["A learned potential took the relaxation's first steps, and DFT finished it. No distortion of lower symmetry was looked for, except any that an order of spins or orbitals brings, so the crystal may be unstable against one.", "The values with spin–orbit coupling rest on a further run, with no atom moved and the spins started along c. All the others leave it out.", "The hull is built from a list of measured and predicted phases of these elements, in the same method. Most of those were relaxed by a learned potential and then loosely by DFT, which in a few left the potential's cell as it was.", "In our tests the cohesive energies of 22 transition metals missed by 0.4 eV per atom on average, and a compound carries its elements' errors in proportion.", "The states at the Fermi level are averaged over about 0.1 eV.", "A label such as Ti1 counts that element's sites, in the structure's order.", "The formation energy is relative to ω-Ti (lower in r²SCAN than its usual form), fcc Cu and grey Sn.", "Our list of phases has no other structure of this formula, so none was compared.", "r²SCAN puts grey tin, the reference for Sn, about 0.1 eV per atom too far below white tin, the metal (against the real difference in Mehl et al., arXiv:2010.07168). So a metal's formation energy can be about 0.1 eV too high for each Sn atom, as our fit to measured intermetallics also finds, with a wide scatter. That changes its energy above the hull only where elemental Sn is a competing phase.", "r²SCAN can give a metal moments that are too large, or that the real one lacks, and can choose the wrong order."], "caution": "Some of these results are doubtful; see the notes after them.", "structure": {"cell": {"a": 7.412, "c": 3.378}, "sites": [["Ti", "3f", 0.3824, 0, 0], ["Ti", "3g", 0.7511, 0, 0.5], ["Cu", "1a", 0, 0, 0], ["Sn", "2d", "1/3", "2/3", 0.5]], "relaxed_in": "r²SCAN", "before_relaxation": {"source": "a calculated one from the Alexandria database", "space_group": "P-62m", "cell": {"a": 7.452, "c": 3.358}, "sites": [["Ti", "3f", 0.3848, 0, 0], ["Ti", "3g", 0.7509, 0, 0.5], ["Cu", "1a", 0, 0, 0], ["Sn", "2d", "1/3", "2/3", 0.5]]}}, "values": {"formation_energy_eV_per_atom": -0.244, "energy_above_hull_meV_per_atom": 73, "cohesive_energy_eV_per_atom": 4.52, "band_gap_eV": 0.0, "states_at_fermi_level_per_eV_per_atom": 0.61, "unenhanced_sommerfeld_coefficient_mJ_per_K2_per_mol_of_atoms": 1.45, "density_g_per_cm3": 6.08, "volume_Å3_per_atom": 17.85, "magnetic_order": "antiferromagnetic", "kind_of_order_is_decided_in_this_method": true, "net_moment_μB_per_formula_unit": 0.0, "formation_energy_with_spin_orbit_eV_per_atom": -0.244, "band_gap_with_spin_orbit_eV": 0.0, "states_at_fermi_level_with_spin_orbit_per_eV_per_atom": 0.62, "dimensions_of_bonding": 3, "is_polar": false, "nearest_neighbours_Å": {"Ti–Cu": 2.5, "Ti–Sn": 2.84}, "neighbours": {"Ti1": "1 Cu at 2.83 Å, 4 Sn at 2.86 Å and 8 Ti (4 at 3.01, 2 at 3.21 and 2 at 3.38 Å)", "Ti2": "2 Cu at 2.50 Å (85° apart), 2 Sn at 2.84 Å and 10 Ti at 3.01 to 3.38 Å", "Cu": "9 Ti (6 at 2.50 and 3 at 2.83 Å)", "Sn": "9 Ti (3 at 2.84 and 6 at 2.86 Å) and 2 Sn at 3.38 Å"}, "shortest_distances_of_other_pairs_Å": {"Cu–Cu": 3.38}, "lowest_mixture_of_other_formulas": [{"formula": "Ti3Sn", "space_group": "Pm-3n", "share_of_atoms": 0.678, "formation_energy_eV_per_atom": -0.344, "structure_is_by_analogy": true}, {"formula": "Ti3Cu4", "space_group": "I4/mmm", "share_of_atoms": 0.164, "formation_energy_eV_per_atom": -0.14, "structure_is_from": "the Materials Project"}, {"formula": "Ti5CuSn3", "space_group": "P6_3/mcm", "share_of_atoms": 0.158, "formation_energy_eV_per_atom": -0.382, "structure_is_from": "the Materials Project"}], "energy_above_that_mixture_meV_per_atom": 73}, "notes_on_the_results": {"notes": ["In its magnetic order, a distortion shifts atoms by up to 0.03 Å, which is averaged out in the structure that is given."]}, "run_times": {"relaxation_and_ground_state": ["The learned potential PET-MAD, first guess at the structure, which DFT may not use (9 atoms): 12 s on 4 vCPUs (Intel Xeon).", "r²SCAN single point, 13 runs: from 14 s (9 atoms, 275 k-points, light settings) to 55 s (9 atoms, 275 k-points, spin-polarised, light settings) on 4 vCPUs (Intel Xeon), summing to 6.4 min.", "r²SCAN single point, 4 runs (18 atoms, spin-polarised): from 25 s (198 k-points, light settings) to 59 s (216 k-points, light settings) on 16 vCPUs, summing to 2.5 min.", "r²SCAN relaxation, 2 runs (9 atoms): 30 s (275 k-points, 5 steps) and 47 s (300 k-points, 6 steps) on 4 vCPUs (Intel Xeon).", "r²SCAN relaxation (18 atoms, 150 k-points, spin-polarised, 6 steps): 42 s on 16 vCPUs (AMD EPYC).", "r²SCAN single point with band energies (18 atoms, 392 k-points, bands at 95 k-points, spin-polarised): 63 s on 16 vCPUs (AMD EPYC).", "r²SCAN single point with density of states (18 atoms, 80 k-points, 640-point k-mesh for the density of states, spin-polarised): 24 s on 16 vCPUs (AMD EPYC).", "r²SCAN+SOC single point with density of states (18 atoms, 80 k-points, 640-point k-mesh for the density of states): 69 s on 16 vCPUs (AMD EPYC).", "Together these used 2.1 vCPU-hours."]}}